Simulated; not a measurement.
{"material": "amorphous Hf₀.₈Al₀.₂O₁.₉ on monolayer MoTe₂", "family": "amorphous insulators on monolayer channels", "design": {"channel": "MoTe2", "host": "Hf", "guest": "Al", "share": 0.2, "nitrogen": 0}, "what": "one periodic stack of amorphous Hf₀.₈Al₀.₂O₁.₉ and monolayer MoTe₂, with two interfaces", "formula": "Al10Hf40Mo12H8O99Te24", "method": "A stack is periodic, with one perfect trigonal prismatic sheet of 12 formula units between the two faces of a film of the insulator. The film was melted and quenched alone by the learned potential PET-MAD, with every mass set to 25 u, and four hydrogens on each face, which extra anions balance (two H₂O in an oxide). Restraints kept it within 21 Å, the anions apart, and each hydrogen on an anion near its face. That potential, with D3's dispersion, laid the sheet on the film and set the stack's height. Then r²SCAN+rVV10 relaxed its atoms for up to about eight steps at Γ, and r²SCAN at one other k-point lined up the sheet and the film's middle by the potentials at their atoms. The insulator's edges are medians over 6 cells of the glass alone, which PET-MAD quenched and r²SCAN relaxed. They are from PBE0 with 1/ε∞ of exact exchange, in one snapshot of PET-MAD's zero-point and 300 K vibrations. The sheet is cut from the 2H crystal, as r²SCAN+rVV10 relaxes that. Its edges are the free sheet's in HSE06, each moved as spin–orbit coupling moves r²SCAN's. The code is our DFT code, but for the crystal, the spin–orbit shifts and the glass's ε∞, which are VASP's.", "check_against_measurements": {"summary": "This method failed its check, against 20 barriers for holes by photoemission on MoS₂ and WS₂ of one or more layers. A change of insulator was 1.31 eV off (root mean square), where 0.5 was allowed and predicting no change gives 1.28. The values were 1.0 eV off, and the worst, one each of TiO₂ and ZnO, 2.5 eV. Three changes of channel on silica were 0.95 eV off, against 0.57. Six conduction edges by internal photoemission were from 0.4 eV too low to 1.4 eV too high. These figures are from before hydrogen was tethered to the anions in the melt. The channel's gap, which the barrier for electrons subtracts, is unchecked, as are the density, the permittivity and the bonds.", "properties": {}}, "caveats": ["The barriers rest on the dipoles of the film's faces, which the potential and the assumed amount of hydrogen set, and the standard errors leave that out. The potential feels no long-range field, and nothing keeps a film unpolarised. So a stack's barriers are for the film's middle, between faces whose own can differ by 2 eV. An insulator that is grown on a sheet may meet it quite differently, and its screening of the sheet's gap isn't included.", "A stack has a gap if r²SCAN gives it over 0.3 eV at its one k-point. The others are averaged in, and the mean is unsound if they are the majority.", "By our own rule, a cell is partly crystallised if its cations' strongest Bragg peak is over half a perfect crystal's. Glassy ones have 0.15 to 0.4 of it, and some lie between.", "The hybrid's gaps of these glasses can miss those of real films by about 2 eV either way. Silica's is 9.9 eV against a measured 8.9 (Afanas'ev and Stesmans, 2000).", "The quick quench leaves defects in some films, such as molecules of water, or silicon with under four anions."], "this_stack": {"electron_barrier_ev": 1.801, "hole_barrier_ev": 3.216, "r2scan_gap_at_one_k_point_ev": 1.5}, "mean_of_all_stacks": {"electron_barrier_ev": 1.802, "hole_barrier_ev": 3.215, "percent_with_a_gap": 100.0}, "partly_crystallised": false, "strongest_bragg_peak_of_the_cations": 0.223, "closest_pair_across_without_hydrogen": {"atoms": "Te–O", "angstrom": 3.08}, "hydrogens_on_no_anion": 0, "oxygens_with_two_or_more_hydrogens": 0, "quench_ps": 14.4, "structure_from_learned_potential": {"lattice_angstrom": [[12.271, 0.0, 0.0], [-6.135, 10.627, 0.0], [0.0, 0.0, 23.678]], "sites_fractional": [["Mo", 0.1658, 0.6723, 0.0913], ["Te", 0.8325, 0.3402, 0.0164], ["Te", 0.8335, 0.3398, 0.1684], ["Mo", 0.3351, 0.0065, 0.0917], ["Te", 0.9984, 0.6715, 0.0156], ["Te", 0.001, 0.6744, 0.1681], ["Mo", 0.1651, 0.1737, 0.0933], ["Te", 0.8318, 0.8395, 0.0159], ["Te", 0.8312, 0.8384, 0.1662], ["Mo", 0.3325, 0.5063, 0.0927], ["Te", 0.9998, 0.1737, 0.0161], ["Te", 0.9979, 0.1728, 0.1684], ["Mo", 0.5018, 0.8411, 0.091], ["Te", 0.1664, 0.5056, 0.0159], ["Te", 0.1662, 0.5062, 0.168], ["Mo", 0.4994, 0.3381, 0.0932], ["Te", 0.166, 0.0081, 0.0175], ["Te", 0.1659, 0.0041, 0.1659], ["Mo", 0.6649, 0.6718, 0.0918], ["Te", 0.332, 0.3382, 0.0183], ["Te", 0.3324, 0.3393, 0.1692], ["Mo", 0.8322, 0.007, 0.0916], ["Te", 0.4991, 0.6727, 0.0159], ["Te", 0.4999, 0.6738, 0.1675], ["Mo", 0.6661, 0.1729, 0.0923], ["Te", 0.3337, 0.8392, 0.0154], ["Te", 0.3348, 0.838, 0.166], ["Mo", 0.8338, 0.5069, 0.0927], ["Te", 0.5013, 0.1735, 0.0159], ["Te", 0.4989, 0.1713, 0.1689], ["Mo", 0.998, 0.8374, 0.0913], ["Te", 0.6664, 0.5048, 0.0173], ["Te", 0.6661, 0.5066, 0.1684], ["Mo", 0.9998, 0.3401, 0.0921], ["Te", 0.6672, 0.0084, 0.0149], ["Te", 0.666, 0.0057, 0.168], ["O", 0.1308, 0.875, 0.5729], ["O", 0.5404, 0.156, 0.5723], ["O", 0.924, 0.1145, 0.7121], ["O", 0.7289, 0.1872, 0.8908], ["O", 0.0332, 0.4404, 0.5679], ["Hf", 0.9669, 0.4449, 0.3405], ["O", 0.6412, 0.5934, 0.5417], ["Hf", 0.8713, 0.9313, 0.6927], ["O", 0.4126, 0.8807, 0.8515], ["O", 0.2258, 0.6185, 0.8476], ["O", 0.7794, 0.059, 0.332], ["Hf", 0.1477, 0.0923, 0.5884], ["Hf", 0.5516, 0.9084, 0.6023], ["O", 0.3576, 0.2065, 0.8957], ["O", 0.9553, 0.1557, 0.5869], ["O", 0.4212, 0.3566, 0.6834], ["Al", 0.3238, 0.595, 0.6359], ["O", 0.8316, 0.4085, 0.5033], ["Al", 0.992, 0.8328, 0.5229], ["O", 0.778, 0.262, 0.5906], ["O", 0.9283, 0.589, 0.6851], ["O", 0.768, 0.9294, 0.6258], ["O", 0.2121, 0.7752, 0.7777], ["O", 0.2841, 0.1196, 0.2857], ["O", 0.702, 0.8649, 0.7389], ["O", 0.7031, 0.6924, 0.8766], ["O", 0.4908, 0.6699, 0.8203], ["O", 0.549, 0.211, 0.7937], ["O", 0.9497, 0.66, 0.8034], ["Hf", 0.2522, 0.3518, 0.6975], ["O", 0.6432, 0.8138, 0.3807], ["Al", 0.3816, 0.7311, 0.8277], ["Hf", 0.1477, 0.09, 0.4562], ["O", 0.9331, 0.2558, 0.4936], ["O", 0.5647, 0.169, 0.4641], ["O", 0.7261, 0.4341, 0.7785], ["Hf", 0.7182, 0.3145, 0.8439], ["O", 0.6848, 0.4311, 0.5876], ["O", 0.2309, 0.8735, 0.2833], ["Hf", 0.4434, 0.2739, 0.4817], ["Hf", 0.5324, 0.6996, 0.7248], ["O", 0.4922, 0.4139, 0.8093], ["Hf", 0.6306, 0.2647, 0.3843], ["O", 0.9296, 0.9417, 0.7818], ["Hf", 0.3282, 0.2363, 0.3499], ["O", 0.9821, 0.0964, 0.4365], ["O", 0.2128, 0.6573, 0.6548], ["O", 0.9455, 0.2809, 0.32], ["O", 0.5426, 0.0776, 0.3641], ["O", 0.9067, 0.6832, 0.4836], ["O", 0.2989, 0.0989, 0.6371], ["Hf", 0.2303, 0.0252, 0.713], ["Hf", 0.2675, 0.4601, 0.4081], ["O", 0.101, 0.5879, 0.3], ["Hf", 0.7371, 0.2042, 0.5019], ["O", 0.3117, 0.6591, 0.5636], ["O", 0.5137, 0.3092, 0.3501], ["Hf", 0.9053, 0.1935, 0.397], ["Al", 0.7775, 0.1096, 0.8465], ["Hf", 0.8765, 0.0506, 0.5092], ["O", 0.0342, 0.6427, 0.594], ["O", 0.4481, 0.837, 0.3041], ["O", 0.6028, 0.2487, 0.6835], ["O", 0.7745, 0.3921, 0.3241], ["O", 0.6237, 0.4032, 0.4541], ["Hf", 0.7505, 0.5181, 0.5105], ["Hf", 0.013, 0.4599, 0.4805], ["Hf", 0.0727, 0.5972, 0.8074], ["O", 0.0688, 0.3942, 0.4072], ["Hf", 0.8165, 0.6062, 0.7447], ["O", 0.6104, 0.666, 0.6476], ["O", 0.2933, 0.6133, 0.373], ["O", 0.3756, 0.8937, 0.615], ["Hf", 0.3633, 0.0355, 0.574], ["O", 0.8798, 0.7664, 0.5822], ["Hf", 0.7574, 0.8358, 0.8151], ["Hf", 0.2673, 0.7327, 0.3274], ["O", 0.8697, 0.7662, 0.6977], ["O", 0.1707, 0.4366, 0.6441], ["O", 0.2104, 0.4509, 0.4981], ["Hf", 0.2079, 0.7419, 0.5585], ["Hf", 0.0447, 0.1335, 0.7838], ["O", 0.4414, 0.6047, 0.4614], ["O", 0.5565, 0.7844, 0.5493], ["Hf", 0.7099, 0.7618, 0.578], ["Hf", 0.5533, 0.3582, 0.7397], ["O", 0.9187, 0.4114, 0.8262], ["O", 0.7614, 0.8586, 0.4988], ["O", 0.1305, 0.6557, 0.4876], ["Al", 0.2422, 0.0749, 0.8661], ["O", 0.3426, 0.1098, 0.4207], ["O", 0.2191, 0.9238, 0.8915], ["O", 0.0525, 0.981, 0.661], ["O", 0.8011, 0.2812, 0.411], ["O", 0.3954, 0.0002, 0.7211], ["Hf", 1.0, 0.7625, 0.6426], ["O", 0.0656, 0.5033, 0.7387], ["Al", 0.2899, 0.8976, 0.8277], ["O", 0.9025, 0.3152, 0.6808], ["Hf", 0.8201, 0.1473, 0.6361], ["Hf", 0.0285, 0.5046, 0.6496], ["O", 0.6663, 0.6499, 0.7755], ["O", 0.7095, 0.0494, 0.5552], ["Hf", 0.5927, 0.9351, 0.3534], ["O", 0.1846, 0.2482, 0.6279], ["Al", 0.3619, 0.568, 0.5265], ["O", 0.4837, 0.4881, 0.9043], ["O", 0.4618, 0.7615, 0.6566], ["O", 0.094, 0.9007, 0.461], ["Hf", 0.5816, 0.1118, 0.7345], ["O", 0.973, 0.5448, 0.4098], ["O", 0.0022, 0.9836, 0.531], ["O", 0.4255, 0.7785, 0.7549], ["O", 0.3678, 0.5429, 0.7043], ["O", 0.1431, 0.0826, 0.3712], ["Hf", 0.4014, 0.9831, 0.4307], ["Hf", 0.5407, 0.4773, 0.6161], ["O", 0.2586, 0.0181, 0.7999], ["O", 0.9409, 0.187, 0.829], ["Hf", 0.3154, 0.8099, 0.7027], ["O", 0.1211, 0.3206, 0.7595], ["Hf", 0.5857, 0.7874, 0.458], ["O", 0.146, 0.2075, 0.5222], ["O", 0.3898, 0.5135, 0.5912], ["O", 0.0254, 0.7954, 0.3509], ["O", 0.6375, 0.0381, 0.668], ["O", 0.7279, 0.9525, 0.8559], ["O", 0.2512, 0.8262, 0.3952], ["Al", 0.485, 0.3463, 0.8787], ["Al", 0.5593, 0.576, 0.8369], ["Hf", 0.0556, 0.7367, 0.4213], ["O", 0.6579, 0.4976, 0.6883], ["O", 0.6325, 0.37, 0.8949], ["O", 0.7464, 0.1718, 0.7795], ["O", 0.3151, 0.2973, 0.4396], ["O", 0.2867, 0.3735, 0.3425], ["O", 0.2802, 0.1083, 0.5246], ["Hf", 0.9507, 0.3163, 0.7633], ["Al", 0.6549, 0.2848, 0.6121], ["O", 0.7531, 0.0649, 0.4496], ["O", 0.2027, 0.1697, 0.7399], ["Hf", 0.1225, 0.9612, 0.3092], ["O", 0.1086, 0.0971, 0.8622], ["O", 0.4518, 0.3431, 0.555], ["O", 0.3409, 0.9123, 0.5096], ["O", 0.9873, 0.9705, 0.2684], ["O", 0.1625, 0.8482, 0.687], ["Hf", 0.1159, 0.3292, 0.5673], ["O", 0.503, 0.886, 0.432], ["H", 0.8137, 0.1242, 0.3029], ["H", 0.9287, 0.9866, 0.2886], ["H", 0.7459, 0.4326, 0.2979], ["H", 0.3095, 0.9442, 0.2708], ["H", 0.6991, 0.7012, 0.9169], ["H", 0.0952, 0.1362, 0.8948], ["H", 0.404, 0.481, 0.9137], ["H", 0.2472, 0.9087, 0.9273]]}, "structure_after_r2scan": {"lattice_angstrom": [[12.271, 0.0, 0.0], [-6.135, 10.627, 0.0], [0.0, 0.0, 23.678]], "sites_fractional": [["Mo", 0.1183, 0.6259, 0.0978], ["Te", 0.7884, 0.2965, 0.0224], ["Te", 0.7896, 0.2948, 0.1742], ["Mo", 0.2927, 0.9622, 0.099], ["Te", 0.9533, 0.6267, 0.0212], ["Te", 0.9554, 0.628, 0.1758], ["Mo", 0.1198, 0.1308, 0.0995], ["Te", 0.7871, 0.7934, 0.0236], ["Te", 0.7869, 0.7937, 0.1743], ["Mo", 0.2885, 0.4637, 0.0984], ["Te", 0.9556, 0.1287, 0.0214], ["Te", 0.954, 0.1302, 0.1756], ["Mo", 0.458, 0.795, 0.098], ["Te", 0.121, 0.4611, 0.0216], ["Te", 0.1201, 0.4602, 0.1741], ["Mo", 0.453, 0.2909, 0.0997], ["Te", 0.122, 0.9628, 0.0247], ["Te", 0.1221, 0.9603, 0.1715], ["Mo", 0.6189, 0.6267, 0.0992], ["Te", 0.2878, 0.2954, 0.0236], ["Te", 0.2876, 0.2973, 0.1751], ["Mo", 0.7907, 0.9637, 0.0983], ["Te", 0.4551, 0.629, 0.0228], ["Te", 0.4544, 0.6285, 0.1757], ["Mo", 0.6217, 0.1285, 0.0982], ["Te", 0.2887, 0.7941, 0.0228], ["Te", 0.2889, 0.7895, 0.1727], ["Mo", 0.7903, 0.4632, 0.0991], ["Te", 0.4564, 0.1282, 0.022], ["Te", 0.4569, 0.1269, 0.176], ["Mo", 0.9529, 0.7905, 0.0985], ["Te", 0.6207, 0.4594, 0.0247], ["Te", 0.621, 0.4603, 0.1752], ["Mo", 0.955, 0.2938, 0.0976], ["Te", 0.6238, 0.9635, 0.0217], ["Te", 0.6238, 0.9625, 0.1742], ["O", 0.1401, 0.8856, 0.5711], ["O", 0.5552, 0.1656, 0.5704], ["O", 0.9328, 0.1233, 0.71], ["O", 0.7389, 0.1978, 0.8883], ["O", 0.0448, 0.4513, 0.5666], ["Hf", 0.9764, 0.458, 0.339], ["O", 0.6515, 0.6032, 0.5396], ["Hf", 0.88, 0.9406, 0.691], ["O", 0.4259, 0.8931, 0.8474], ["O", 0.2374, 0.6319, 0.8459], ["O", 0.7913, 0.0706, 0.331], ["Hf", 0.1574, 0.1013, 0.5867], ["Hf", 0.5625, 0.9193, 0.6005], ["O", 0.3693, 0.2137, 0.8945], ["O", 0.966, 0.1674, 0.5852], ["O", 0.4312, 0.3642, 0.6815], ["Al", 0.3349, 0.6053, 0.6341], ["O", 0.8411, 0.4187, 0.5018], ["Al", 0.002, 0.8429, 0.5213], ["O", 0.7912, 0.2733, 0.5893], ["O", 0.9382, 0.5987, 0.683], ["O", 0.7762, 0.9375, 0.6242], ["O", 0.2214, 0.7862, 0.7755], ["O", 0.2812, 0.1328, 0.2812], ["O", 0.7113, 0.8734, 0.7369], ["O", 0.7146, 0.7017, 0.8746], ["O", 0.507, 0.6855, 0.8179], ["O", 0.559, 0.2204, 0.7917], ["O", 0.9597, 0.671, 0.8012], ["Hf", 0.2621, 0.3605, 0.6958], ["O", 0.6527, 0.8241, 0.3784], ["Al", 0.3944, 0.7424, 0.8258], ["Hf", 0.1584, 0.1001, 0.4547], ["O", 0.9416, 0.2668, 0.4921], ["O", 0.5735, 0.1829, 0.462], ["O", 0.7384, 0.442, 0.7751], ["Hf", 0.7278, 0.3251, 0.8425], ["O", 0.6954, 0.4402, 0.5858], ["O", 0.2471, 0.8957, 0.2875], ["Hf", 0.4546, 0.2844, 0.4775], ["Hf", 0.5429, 0.7082, 0.7229], ["O", 0.5057, 0.4243, 0.8074], ["Hf", 0.6418, 0.2767, 0.382], ["O", 0.9391, 0.9521, 0.7798], ["Hf", 0.3312, 0.2454, 0.3469], ["O", 0.9936, 0.1097, 0.4348], ["O", 0.2245, 0.6676, 0.6532], ["O", 0.9573, 0.2952, 0.3186], ["O", 0.5536, 0.089, 0.3628], ["O", 0.9167, 0.6932, 0.4825], ["O", 0.3084, 0.107, 0.6356], ["Hf", 0.2392, 0.0338, 0.7114], ["Hf", 0.2775, 0.4744, 0.406], ["O", 0.1099, 0.6017, 0.2991], ["Hf", 0.7465, 0.2149, 0.5007], ["O", 0.3216, 0.669, 0.5619], ["O", 0.5161, 0.313, 0.3515], ["Hf", 0.9159, 0.2058, 0.3951], ["Al", 0.789, 0.1209, 0.8449], ["Hf", 0.8877, 0.0628, 0.5074], ["O", 0.0463, 0.6544, 0.5928], ["O", 0.4597, 0.8487, 0.3035], ["O", 0.6141, 0.2574, 0.6817], ["O", 0.7837, 0.4073, 0.3229], ["O", 0.6358, 0.4165, 0.4512], ["Hf", 0.7604, 0.5279, 0.5087], ["Hf", 0.023, 0.471, 0.4795], ["Hf", 0.0827, 0.6076, 0.8066], ["O", 0.0786, 0.4072, 0.406], ["Hf", 0.8269, 0.6154, 0.7427], ["O", 0.6199, 0.6742, 0.6448], ["O", 0.3031, 0.6263, 0.3705], ["O", 0.3864, 0.905, 0.6131], ["Hf", 0.3769, 0.0491, 0.5724], ["O", 0.8898, 0.7781, 0.5805], ["Hf", 0.7667, 0.8454, 0.8135], ["Hf", 0.2778, 0.7465, 0.3239], ["O", 0.8792, 0.7759, 0.6962], ["O", 0.1815, 0.447, 0.643], ["O", 0.221, 0.462, 0.4961], ["Hf", 0.2195, 0.7538, 0.5571], ["Hf", 0.0546, 0.1436, 0.7827], ["O", 0.4511, 0.6152, 0.4588], ["O", 0.5658, 0.7945, 0.5467], ["Hf", 0.7191, 0.7715, 0.5755], ["Hf", 0.5638, 0.3673, 0.7377], ["O", 0.93, 0.4229, 0.8251], ["O", 0.7716, 0.8702, 0.4967], ["O", 0.1419, 0.6665, 0.4866], ["Al", 0.2526, 0.0834, 0.8651], ["O", 0.3469, 0.1149, 0.4203], ["O", 0.2298, 0.933, 0.8904], ["O", 0.0616, 0.99, 0.6593], ["O", 0.8115, 0.2928, 0.4095], ["O", 0.4055, 0.011, 0.7189], ["Hf", 0.0094, 0.7729, 0.6409], ["O", 0.0767, 0.5151, 0.7375], ["Al", 0.2999, 0.9067, 0.8264], ["O", 0.9136, 0.3263, 0.6794], ["Hf", 0.8319, 0.1577, 0.6354], ["Hf", 0.0393, 0.5148, 0.6481], ["O", 0.6762, 0.6584, 0.7734], ["O", 0.7209, 0.0599, 0.5535], ["Hf", 0.6044, 0.9473, 0.3516], ["O", 0.1952, 0.2574, 0.6263], ["Al", 0.3729, 0.5794, 0.5243], ["O", 0.4792, 0.4907, 0.8974], ["O", 0.4742, 0.7721, 0.6541], ["O", 0.104, 0.9101, 0.4598], ["Hf", 0.5917, 0.1208, 0.7333], ["O", 0.9821, 0.5558, 0.4091], ["O", 0.0119, 0.9939, 0.5292], ["O", 0.4327, 0.7842, 0.7522], ["O", 0.3791, 0.5515, 0.7019], ["O", 0.1511, 0.0909, 0.3698], ["Hf", 0.4097, 0.9919, 0.4285], ["Hf", 0.5511, 0.4859, 0.614], ["O", 0.2677, 0.0267, 0.7985], ["O", 0.9523, 0.1991, 0.8271], ["Hf", 0.325, 0.8205, 0.7009], ["O", 0.1298, 0.3295, 0.7567], ["Hf", 0.5965, 0.7987, 0.4557], ["O", 0.1555, 0.2175, 0.521], ["O", 0.3983, 0.5219, 0.5888], ["O", 0.0368, 0.806, 0.3496], ["O", 0.648, 0.0484, 0.6663], ["O", 0.7405, 0.9639, 0.8538], ["O", 0.2615, 0.833, 0.3948], ["Al", 0.4934, 0.3553, 0.8777], ["Al", 0.569, 0.5858, 0.8357], ["Hf", 0.0672, 0.7475, 0.4198], ["O", 0.6677, 0.5061, 0.6858], ["O", 0.6431, 0.382, 0.8926], ["O", 0.7581, 0.1821, 0.7772], ["O", 0.321, 0.3034, 0.4373], ["O", 0.2961, 0.3868, 0.3409], ["O", 0.2917, 0.1195, 0.5233], ["Hf", 0.9615, 0.3282, 0.7619], ["Al", 0.6681, 0.2953, 0.6109], ["O", 0.7632, 0.0767, 0.4479], ["O", 0.2118, 0.1789, 0.7381], ["Hf", 0.123, 0.9702, 0.3062], ["O", 0.1211, 0.1093, 0.8608], ["O", 0.4649, 0.3532, 0.5513], ["O", 0.3528, 0.9254, 0.508], ["O", 0.9699, 0.9622, 0.2743], ["O", 0.1719, 0.8572, 0.6848], ["Hf", 0.1288, 0.3407, 0.5659], ["O", 0.5155, 0.8988, 0.4308], ["H", 0.8284, 0.1275, 0.2991], ["H", 0.8976, 0.9437, 0.2972], ["H", 0.7562, 0.4486, 0.2966], ["H", 0.3229, 0.9653, 0.2718], ["H", 0.7243, 0.7153, 0.915], ["H", 0.1147, 0.1556, 0.8924], ["H", 0.467, 0.5186, 0.9339], ["H", 0.2509, 0.914, 0.927]]}, "definitions": "The barrier for holes is the channel's valence edge less the insulator's, and that for electrons is the insulator's conduction edge less the channel's. By our own rule, the glass's valence edge passes over one filled level for every 20 anions, which in oxides usually puts it 0.2 to 0.7 eV under the highest, and with nitrogen can put it further. Its conduction edge passes over up to as many empty levels that are spread over fewer than ten atoms.", "run_times": ["r²SCAN and HSE06 on the channel in our DFT code, 2 runs (3 to 12 atoms): 17 to 235 s each on 16 vCPUs (AMD EPYC, Intel Xeon).", "melt, quench and vibrations of the glass with PET-MAD, 6 runs (116 atoms): 1,861 to 2,797 s each on 4 vCPUs (AMD EPYC).", "r²SCAN relaxation of the glass in our DFT code, 6 runs (116 atoms): 190 to 754 s each on 16 vCPUs (AMD EPYC, Intel Xeon).", "levels of the glass in our DFT code, once with HSE06 and twice with dielectric-dependent PBE0, 6 runs (116 atoms): 586 to 992 s each on 16 vCPUs (AMD EPYC, Intel Xeon).", "melt and quench of the film with PET-MAD, 16 runs (157 atoms): 2,080 to 4,168 s each on 4 vCPUs (AMD EPYC).", "relaxation of the sheet on the film with PET-MAD and D3, 16 runs (193 atoms): 593 to 836 s each on 4 vCPUs (AMD EPYC).", "r²SCAN+rVV10 relaxation of the stack in our DFT code, 16 runs (193 atoms): 154 to 281 s each on 16 vCPUs (AMD EPYC, Intel Xeon)."]}